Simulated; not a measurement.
{"formula": "PbS", "space_group": "Fm-3m", "property": "point defect", "of": {"defect": "interstitial Cr"}, "method": {"name": "HSE06 supercell at one k-point, with the atoms relaxed from where r²SCAN+rVV10 left them after a search in PBEsol, and corrected for its size, with r²SCAN+rVV10's changes of energy in a larger supercell of 128 atoms", "program": "VASP 6.6.1, with our DFT code for the band gap and the permittivities, our DFT code for the step to the valence-band top, and pydefect 0.10.1 for the correction", "known_error": "Twelve levels of V to Ni in five semiconductors, none an oxide or halide, lay 0.2 eV too near the valence band on average and up to 0.75; those tests had no larger supercell and no relaxation in the hybrid. This method failed a later check on impurities in Ge, which was that check's only host with a gap under 1 eV. It missed 9 of 19 measured levels, and we allowed at most a fifth. With each missed one put at a band edge, it was off by 31% of the gap on average, and a guess of mid-gap by 24%. That leaves out 11 more, which it hadn't settled or hadn't been run for. Any check of this hybrid's levels against measurement, here or in the notes, used r²SCAN's step from the supercell's highest filled level to the valence-band top. None was repeated with the hybrid's own step, which is used here. That step is calculated in our DFT code, and is taken to be the same in VASP."}, "notes": ["Charges from +4 to 0 were calculated, in a supercell of 54 atoms whose images lie 12.6 Å apart. There, at one mean-value k-point, away from Γ, VASP relaxed 23 defect structures with PBEsol, and then, with r²SCAN+rVV10, the best at each charge that the defect held. A relaxation stops, often at its first step in the second functional, once it is predicted to gain under 4 meV more in the first or 8 meV in the second, and that gain is counted. One that runs out of steps may have up to 50 meV left. The size correction (after Kumagai and Oba) uses a static permittivity of over 200.", "Where Cr has a partly filled d or f shell, its levels are less sure, since its starting structures and spins come from semilocal functionals, and a hybrid too can misplace such a shell.", "Only its likeliest places were calculated, so a lower one may have been missed. Only the nearest neighbours are listed, so longer bonds may be left out.", "The remaining notes are on the crystal's structure and ground state.", "The ground state's two gaps alone don't show whether spin–orbit coupling has inverted the bands.", "Without spin–orbit coupling, the gap in r²SCAN+rVV10 of a compound of Pb, Bi or Po can be far wider than the real one, as it is in PbTe and Bi₂Te₃.", "With spin–orbit coupling a gap in r²SCAN+rVV10 is usually too narrow, unless the bands are inverted, so it needn't be nearer the real one than the gap without."], "caution": "Some of these results are doubtful; see the notes after them.", "values": {"host_band_gap_eV": 0.81, "stable_charges": [2, 1, 0], "further_charges_may_be_stable": true, "transition_levels": [{"charges": "+2/+1", "above_valence_band_eV": 0.36, "below_conduction_band_eV": 0.44}, {"charges": "+1/0", "above_valence_band_eV": null, "below_conduction_band_eV": null}], "capture_of_a_carrier": {"charge_before": 2, "captures": "electron", "zero_phonon_line_eV": 0.44, "relaxation_energy_eV": 0.42, "mean_phonon_energy_meV": 21, "huang_rhys_factor": 19.8, "classical_barrier_to_nonradiative_capture_eV": 0.0, "emission_peak_if_radiative_eV": null, "emission_width_at_300_K_eV": null}}, "structure": {"cell": {"a": 5.941}, "sites": [["Pb", "4a", 0, 0, 0], ["S", "4b", 0.5, 0.5, 0.5]], "relaxed_in": "r²SCAN+rVV10", "starting_structure": "a measured one from the Crystallography Open Database"}, "ground_state": {"method": "r²SCAN+rVV10", "program": "our DFT code", "energy_above_hull_meV_per_atom": 0, "magnetic_order": "none"}, "notes_on_the_results": {"notes": ["VASP then relaxed the perfect cell and six of the defect's structures in HSE06, on the same lattice but without dispersion forces. The perfect cell's atoms hardly moved. The valence-band top is the perfect cell's highest level, moved by HSE06's own step from its k-point to the true top, and the gap of 0.8 eV is HSE06's by our DFT code. These values leave out spin–orbit coupling, which narrows the ground state's gap by 0.48 eV. The step from the perfect cell's highest filled level to the valence-band top is 0.40 eV, by two HSE06 runs in our DFT code on r²SCAN+rVV10's structures: the perfect supercell at its one k-point, and the crystal's own cell on a k-mesh. Having only one k-point shifts that level, usually downwards through the exact exchange, and counting the step from it cancels that error.", "With r²SCAN+rVV10, VASP also relaxed the states that are stable or nearly so in a larger supercell, of 128 atoms whose images lie 16.8 Å apart, and corrected them likewise. That changed their energies by 0.00 eV at +4, +0.20 eV at +3, +0.08 eV at +2 and −0.01 eV at +1. HSE06 wasn't run in that cell, and its energies at those charges are given the same changes. A still larger cell might move a level by up to as much again, either way.", "As the Fermi level rises through the gap, the defect's charge goes from +2 to +1, then 0. (+2/+1) lies 0.36 eV above the valence-band top and 0.44 eV below the conduction-band bottom. (+1/0) isn't settled: at a charge of 0, a further electron may well be held like the one before it, but this method can't show by how much. It isn't known whether the defect can turn negative.", "Counting from the valence-band top, the study from r²SCAN+rVV10's energies, in the same gap, has (+3/+2) at 0.03 eV; (+2/+1) at 0.32 eV; (+1/0) not settled.", "At a charge of +2, with four unpaired electrons and 93% of the atoms' spin on one Cr, it has 4 S at 2.42 to 2.54 Å and 2 Pb at 2.77 to 2.96 Å. At a charge of +1, with five unpaired electrons and 90% of the atoms' spin on one Cr, it has 4 S at 2.51 Å and 4 Pb at 2.90 Å.", "The defect's own relaxation in HSE06 gained 0.03 eV at +4, 0.03 eV at +3, 0.03 eV at +2, 0.02 eV at +1 and 0.13 eV at 0.", "At a charge of +2 the defect can capture an electron from the conduction-band bottom, which frees 0.44 eV. The atoms then move, by 4.5 amu^½ Å in mass-weighted distance, and give 0.42 eV to phonons, so the emission peaks at 0.02 eV. Of that relaxation, 0.12 eV is the correction for the cell's size, mostly for the ions' polarisation beyond it. The motion and its forces are only those within the cell. By the forces that set off that motion, the phonons' mean energy is 21 meV, and so the Huang–Rhys factor is 20. That makes the band 0.22 eV wide at half its height in the cold, and 0.36 eV at 300 K. The two states' parabolas cross 0.00 eV up, which is the classical barrier to capture without light. Any error in HSE06's gap passes into these energies. Stiff modes rule the phonons' mean energy, so the Huang–Rhys factor is a lower bound. This isn't the light of a transition within Cr's own d or f shells, which wasn't calculated. By these energies so much of what the capture frees goes to phonons that it would hardly give light, so its peak and width are only for information. In our one test, HSE06 put the emission of C in GaN 0.6 eV too low.", "These further numbers aren't settled. Another state at a charge of 0 isn't counted, since some of the charge is in a band. If it is counted, then by HSE06's own states, at +4, +3, +2, +1 and 0, (+1/0) lies 0.19 eV inside the conduction band. The energy of so spread an electron depends on the cell. At its one k-point, the perfect crystal's lowest empty level lies 0.37 eV above the conduction-band bottom, and the electron gains up to 0.09 eV by exchange with itself."]}, "run_times": {"this_property": ["Our DFT code, r²SCAN single point, 2 runs (2 atoms): 3 s (6×6×6 k-mesh) and 3 s (9×9×9 k-mesh) on 4 vCPUs.", "Our DFT code, r²SCAN single point with band energies, 3 runs (2 atoms): from 2 s (432 k-points, bands at 12 k-points) to 4 s (7×7×7 k-mesh, bands at 4 k-points) on 4 vCPUs (AMD EPYC), summing to 10 s.", "Our DFT code, HSE06 single point with band energies (2 atoms, 7×7×7 k-mesh, bands at 1 k-point): 10 s on 16 vCPUs (AMD EPYC).", "Our DFT code, r²SCAN DFPT Γ-point phonons, permittivity and Born charges with their ground state (2 atoms, 9×9×9 k-mesh, further k-points of its own for the field's response): 24 s on 4 vCPUs (AMD EPYC).", "Our DFT code, r²SCAN DFPT Γ-point phonons with their ground state (2 atoms, 14×14×14 k-mesh): 8 s on 16 vCPUs (AMD EPYC).", "pydefect, finite-size charge corrections, 34 runs: 2 to 3 s each on 4 vCPUs, summing to 77 s.", "Our DFT code, HSE06 single point of the perfect supercell for the step to the valence-band top (54 atoms, 1 k-point): 13 s on 16 vCPUs (Intel Xeon).", "Our DFT code, HSE06 single point with band edges for the step to the valence-band top (2 atoms, 441 k-points): 5 s on 16 vCPUs (Intel Xeon).", "Its runs, timed or not, include those on the perfect crystal, and the semilocal search for the defect's structures."]}}